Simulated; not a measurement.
{"material": "amorphous Si₈₃Sr₁₇ oxynitride with 67% N", "nominal_atomic_percent": {"N": 38.74, "O": 19.08, "Si": 35.01, "Sr": 7.17}, "how_its_cells_were_made": "The learned potential PET-MAD-S 1.6 cooled 6 melts of about 98 atoms (starting temperature 3400 to 4300 K) at 75 to 94 K/ps, with its pressure corrected to DFT's, to 45% of their starting temperature, and then to 300 K in a few ps. VASP, in r²SCAN+rVV10 without spin, then relaxed each glass's atoms and volume at 0 K. Springs kept the hot anions from pairing. So fast a quench leaves more disorder than a real glass has, and the composition may really crystallise or unmix.", "cell": "Number 5 of 6. One cell's values scatter about the glass's.", "atoms_in_the_cell": {"N": 38, "O": 20, "Si": 35, "Sr": 7}, "structure": {"method": "A learned potential's quench, last relaxed in r²SCAN+rVV10 by our DFT code.", "cubic_cell_side_angstrom": 11.063, "positions_angstrom": {"N": [[0.78, 8.56, 0.93], [9.52, 10.4, 1.26], [7.54, 10.24, 8.65], [0.16, 0.93, 5.27], [4.39, 3.27, 3.62], [7.07, 4.56, 5.7], [2.9, 3.38, 10.34], [9.66, 3.49, 5.23], [0.51, 10.98, 2.5], [4.97, 7.04, 0.01], [5.71, 2.52, 9.9], [9.03, 1.02, 3.67], [10.81, 6.46, 10.44], [9.82, 2.39, 10.16], [8.97, 4.25, 0.96], [6.34, 6.96, 4.26], [9.2, 6.12, 6.34], [1.42, 8.59, 9.22], [0.63, 3.98, 0.44], [1.23, 1.84, 8.58], [2.35, 3.98, 2.4], [4.59, 5.02, 9.1], [1.92, 9.86, 4.77], [0.37, 9.77, 7.12], [7.43, 2.0, 7.67], [6.89, 5.85, 1.76], [6.7, 1.84, 4.97], [4.27, 6.25, 2.61], [6.48, 7.15, 6.92], [4.95, 9.09, 2.84], [5.28, 3.13, 7.11], [4.4, 5.6, 6.24], [3.11, 9.73, 7.32], [8.7, 0.05, 6.14], [10.0, 0.59, 8.13], [8.64, 5.49, 3.52], [0.4, 10.95, 10.34], [2.3, 6.36, 10.59]], "O": [[2.52, 5.54, 4.48], [2.4, 1.38, 4.01], [5.05, 0.58, 8.04], [8.41, 7.45, 8.66], [3.83, 7.56, 8.63], [1.9, 7.42, 6.29], [2.84, 3.67, 7.53], [6.94, 10.34, 1.62], [2.74, 1.81, 1.43], [9.98, 9.05, 9.35], [3.96, 7.79, 4.92], [4.97, 4.36, 0.69], [10.39, 2.08, 1.78], [6.99, 3.2, 2.66], [6.88, 10.33, 4.29], [7.89, 8.71, 10.91], [3.75, 9.75, 10.1], [5.42, 0.91, 2.83], [0.95, 4.62, 8.86], [8.28, 8.12, 2.44]], "Si": [[7.82, 0.51, 4.77], [4.89, 7.61, 3.6], [6.05, 6.02, 5.75], [10.0, 2.01, 4.74], [3.01, 2.43, 2.94], [5.88, 2.38, 3.52], [9.99, 0.6, 2.33], [10.46, 0.02, 6.56], [7.53, 6.76, 3.06], [7.88, 4.49, 2.17], [0.98, 7.63, 10.59], [4.6, 3.72, 10.29], [6.76, 2.95, 6.27], [8.39, 8.96, 9.37], [1.87, 9.22, 6.29], [3.07, 9.01, 8.84], [5.29, 5.92, 1.17], [3.96, 6.49, 9.86], [4.29, 4.45, 7.5], [1.26, 0.1, 4.03], [5.77, 1.98, 8.3], [10.16, 3.13, 0.55], [8.75, 4.91, 5.19], [10.92, 1.34, 9.43], [3.48, 4.87, 3.29], [8.31, 0.47, 7.82], [3.12, 6.58, 5.59], [8.04, 6.91, 7.2], [5.94, 10.39, 2.93], [2.15, 3.27, 0.82], [0.27, 9.85, 8.95], [0.2, 10.14, 0.87], [0.94, 5.26, 10.38], [1.93, 3.28, 8.85], [8.22, 9.34, 1.31]], "Sr": [[10.65, 6.17, 1.93], [2.87, 1.16, 6.74], [3.3, 8.6, 1.13], [5.7, 10.97, 10.45], [5.56, 9.48, 6.8], [7.96, 3.93, 9.69], [0.04, 6.75, 7.81]]}}, "density": {"method": "The volume that VASP's r²SCAN+rVV10 gave after the learned potential's quench.", "known_error": "It was 4% from the measured density (root mean square) in 45 oxide glasses and dense films.", "g_per_cm3": 3.0}, "thermal_conductivity": {"method": "Calculated by the harmonic theory of Allen and Feldman, in r²SCAN+rVV10 without spin, by our plane-wave PAW DFT code. That relaxed the cell's atoms again at its volume, to 0.003 eV/Å, and found its force constants by perturbation theory, at 500 eV and Γ. They were interpolated to 4×4×4 wavevectors, with the long-ranged forces of the Born charges. A mode's diffusivity sums its couplings to the others by the heat flux, and we gave that sum's delta function a Gaussian's standard deviation of 1.6 meV, which is four spacings of the lower half of the modes. The modes have Bose–Einstein statistics, and the structure is frozen at every temperature. Anharmonicity, the long free paths of sound waves, any electrons' heat and a film's interfaces are left out.", "known_error": "It usually reads low, and it failed its check on films. For about 55 bulk oxide glasses at room temperature, it gave a median 0.8 of the measured value, and 0.65 to 1.1 for eight in ten. About a quarter of those were measured as diffusivities, which we multiplied by our own heat capacities. For 19 oxide and nitride films the median was 0.8 too, but that range was 0.5 to 1.6, and it predicted the changes between one laboratory's films no better than assuming none. In–Zn and In–Ga–Zn oxides read 0.45 to 0.75, and no oxide of Hf or Zr could be checked. Other temperatures are nearly unchecked, and the cold values can be much lower still, as Si₃N₄'s was at 100 K.", "at_300_k_w_per_m_k": 0.876, "along_x_y_and_z_at_300_k_w_per_m_k": [0.738, 0.966, 0.925], "by_temperature_w_per_m_k": {"100 K": 0.367, "150 K": 0.555, "200 K": 0.694, "250 K": 0.798, "300 K": 0.876, "400 K": 0.983, "500 K": 1.05, "600 K": 1.09}}, "dielectric_response": {"method": "Perturbation theory in r²SCAN+rVV10 by our DFT code, on a shifted 2×2×2 mesh, with the ions' part from the harmonic modes at Γ. One soft mode can dominate that part in a cell.", "known_error": "These weren't themselves checked against measurements. In 356 oxide cells both constants were a median 2% above those of a method in VASP, whose static constant erred by about 25% against measured oxides. That one was 1.6 to 1.8 times too high for five of nine films with much La or Zr, and only 0.4 to 0.6 of the four highest measured constants, those of Nb₂O₅, SrTa₂O₆, LaLuO₃ and a bismuth borate.", "electronic_dielectric_constant": 3.3, "static_dielectric_constant": 7.84, "mean_born_charges_e": {"N": -2.27, "O": -1.92, "Si": 3.07, "Sr": 2.46}}, "run_times": ["r²SCAN+rVV10 relaxation, perturbation theory with a field and Allen–Feldman sums in our DFT code (100 atoms): 468 s on 16 vCPUs (AMD EPYC)."]}